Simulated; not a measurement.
{"formula": "CaAlSiN3", "space_group": "P2_1", "property": "refractive index and optical absorption", "method": {"name": "r²SCAN by independent particles, moved to HSE06's gap, without excitons, local fields, phonons or spin–orbit coupling", "program": "dft", "known_error": "In our tests on 54 crystals with direct gaps over 1.2 eV, it missed the refractive index measured below the gap by 3% on average, while Abbe numbers were about a quarter too high, and absorption near the edge was often only half the measured."}, "notes": ["The remaining notes are on the crystal's structure and ground state.", "The gap in r²SCAN is typically 20 to 30% too narrow, by our tests."], "values": {"refractive_index_at_long_wavelengths": 2.03, "electronic_permittivity": 4.13, "refractive_index_at_589_nm": 2.07, "refractive_index_at_589_nm_by_polarisation": {"at 3° from a": 2.06, "along b": 2.06, "nearly perpendicular to the ab plane": 2.09}, "birefringence_at_long_wavelengths": 0.032, "birefringence_at_589_nm": 0.036, "abbe_number": 37, "onset_of_direct_absorption_at_1_per_μm_eV": 5.21, "onset_above_band_gap_eV": 0.47, "onset_of_direct_absorption_at_10_per_μm_eV": 5.84, "direct_absorption_at_589_nm_per_μm": 0, "efficiency_of_an_ideal_solar_cell_0.5_μm_thick_by_direct_absorption_percent": 0.0}, "structure": {"cell": {"a": 5.648, "b": 5.043, "c": 5.662, "beta": 119.6}, "sites": [["Ca", "2a", 0.1905, 0, 0.0059], ["Al", "2a", 0.1683, 0.4686, 0.6528], ["Si", "2a", 0.4833, 0.9722, 0.6499], ["N", "2a", 0.1739, 0.1059, 0.5836], ["N", "2a", 0.2604, 0.5061, 0.0166], ["N", "2a", 0.4213, 0.6305, 0.5672]], "relaxed_in": "r²SCAN", "starting_structure": "a guess, made by putting other elements into another crystal's structure, and relaxing or resizing it with learned potentials"}, "ground_state": {"method": "r²SCAN", "program": "dft", "energy_above_hull_meV_per_atom": 0, "magnetic_order": "none"}, "notes_on_the_results": {"notes": ["Every transition is moved up by 0.92 eV, which makes the least direct gap 4.77 eV, as in HSE06. The band gap in HSE06 is 4.74 eV, and without phonons nothing is absorbed between the two.", "The transition across r²SCAN's least direct gap, at Γ, is weak: its Kane energy 2|p|²/m is 0.39 eV, as a mean over polarisations. The first transition at that point whose mean Kane energy is 1 eV or more lies 1.20 eV higher.", "Direct absorption that is under 1 per μm, but can still matter in a thick piece, begins at the least direct gap of 4.77 eV.", "Some polarisation reaches 1 per μm at 4.79 eV, and at 5.39 eV all of them do, a spread of 0.60 eV. The first polarisation lies at 13° from a and the last along b, 90° apart.", "Up to 12 eV, the mean ε₂, smoothed, has peaks of 6.2 at 7.5 eV and 5.1 at 10.0 eV.", "The onsets share the error of HSE06's gap. In our tests on crystals other than halides to which it gave 4 to 6 eV, HSE06 missed 14 measured band gaps by 0.4 eV on average, nearly always too narrow, and 28 edges of absorption by as much, either way."]}, "run_times": {"this_property": ["HSE06 single point with band energies (12 atoms, 36 k-points, bands at 4 k-points): 15 s on 16 vCPUs (AMD EPYC).", "r²SCAN single point with independent-particle optics, 2 runs (12 atoms, 120 k-points): 16 s (1 k-point for the optics, 30 empty bands) and 2.4 min (43 empty bands) on 4 vCPUs (AMD EPYC).", "Together these used 15 vCPU-minutes."]}}